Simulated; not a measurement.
{"formula": "LiDyGe", "space_group": "P-62m", "property": "orbital make-up of the electronic states", "method": {"name": "r²SCAN, with Löwdin's projections of the states", "program": "our DFT code", "known_error": "In our tests on 61 crystals, our DFT code and VASP agreed within 0.05 eV on a centre and 1 point on a share nine times in ten, but another choice of orbitals often changes a share by 10 to 60% of itself, and typically moves a centre by 0.1 eV, or by 0.3 for an early metal's d and 0.7 for a metal's p."}, "notes": ["Our DFT code projects the states on free atoms' orbitals, made orthogonal by Löwdin's method, and our own script averages over energy, so counts and shares are approximate.", "A shell's centre is the mean energy of the middle 80% of its filled states, over all its element's atoms, and its marks are the means around their 10% and 90% points. Its count includes its share of the bonds, so a formally empty shell has one too.", "Energies are from the Fermi level, and states are counted down to −17 eV. A shell may have gaps between its marks, so its centre is a mean and needn't be a level. Weight in a distant band can pull a mark far out, and the centre too.", "Densities of states are of both spins, and are converged to about 5%, except beside narrow peaks and in dips. Those at the Fermi level are averaged over about 0.1 eV, so beside a steep edge they take in its tail.", "The rest of the states lies in shells that aren't named, such as most elements' outer s, or in no orbital, as between the atoms. Most metals' empty p shells aren't projected on, so their neighbours' counts and shares take in part of that weight.", "The d shell of Dy is wide enough to take in part of the neighbours' states, so its weight in the filled states and at the Fermi level can be too high.", "The remaining notes are on the crystal's structure and ground state.", "Dy is calculated as trivalent, with its 4f electrons held in the core, so their moment and levels are left out. Its PAW file is pslibrary's, regenerated with an added f projector that was set by agreement with VASP."], "caution": "The crystal's structure or ground state is in some doubt; see the notes after the results.", "values": {"filled_shells": {"Dy 5d": {"electrons_per_atom": 2.0, "centre_eV": -2.06, "lower_mark_eV": -6.7, "upper_mark_eV": -0.7}, "Ge 4s": {"electrons_per_atom": 1.4, "centre_eV": -8.04, "lower_mark_eV": -8.6, "upper_mark_eV": -6.8}, "Ge 4p": {"electrons_per_atom": 3.5, "centre_eV": -1.73, "lower_mark_eV": -3.2, "upper_mark_eV": -0.7}}, "states_at_the_fermi_level_per_eV_per_atom": 0.039, "mean_states_per_eV_per_atom_in_ranges_from_the_fermi_level": {"−1.5 to 0 eV": 0.59, "−0.3 to 0 eV": 0.086, "0 to 0.3 eV": 0.039, "0 to 1.5 eV": 0.36}, "shares_at_the_fermi_level_percent": {"Dy 5d": 48, "Ge 4p": 46, "the rest": 5}, "states_at_the_fermi_level_per_eV_per_atom_of_its_element": {"Dy 5d": 0.057, "Ge 4s": 0.001, "Ge 4p": 0.055}}, "structure": {"cell": {"a": 7.053, "c": 4.228}, "sites": [["Li", "3f", 0.2329, 0, 0], ["Dy", "3g", 0.5775, 0, 0.5], ["Ge", "1b", 0, 0, 0.5], ["Ge", "2c", "1/3", "2/3", 0]], "relaxed_in": "r²SCAN", "starting_structure": "a calculated one from the Materials Project"}, "ground_state": {"method": "r²SCAN", "program": "our DFT code", "energy_above_hull_meV_per_atom": 0, "magnetic_order_without_4f_moments": "none"}, "notes_on_the_results": {"notes": ["Within 1.5 eV of the Fermi level the density of states, per eV and atom and averaged over about 0.1 eV, is highest (1.08) at −1.45 eV. It stays above half of that from −2.03 to −0.78 eV, which reaches beyond those 1.5 eV. Within 1.5 eV of the Fermi level it is lowest (0.025) at +0.05 eV.", "The remaining notes are on the crystal's structure and ground state.", "Learned potentials relaxed some other structures of this formula and put them higher, and DFT didn't calculate them, so one may still be lower.", "The ground state's bands, in r²SCAN, touch or overlap only slightly, and that functional can close a real gap."]}, "run_times": {"this_property": ["Our DFT code, r²SCAN single point with density of states (9 atoms, 324 k-points, 1,936-point k-mesh for the density of states): 17 s on 16 vCPUs (AMD EPYC)."]}}